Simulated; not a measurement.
{"formula": "Sr3Se2S", "space_group": "P-3m1", "property": "surface energy and band edges", "of": {"face": "(1 0 -1 1)", "termination": "half a plane of Sr, with Se at 0.58 Å, Sr at 1.16 Å and S at 1.78 Å beneath it as cut"}, "method": {"name": "r²SCAN+rVV10 on a slab, with HSE06 for the band edges that are marked so", "program": "dft", "known_error": "In our tests on ten faces, ionisation energies were on average 0.4 eV off in HSE06 and 0.8 in r²SCAN, and up to 1.1 and 1.7 too low (MgO), and seven faces' affinities 0.3 and 0.4 eV off on average, and up to 0.9 and 1.2; the surface energy is untested."}, "notes": ["The band edges are the crystal's own, and leave out the face's states in the gap.", "The cut leaves half of one plane on each side, and a face that ends in a whole plane can have very different values.", "The cut breaks 10.1 Sr–Se (3.11 Å) and 4.0 Sr–S (3.04 Å) bonds per nm², for the two new faces together.", "The slab is bare and stoichiometric. A learned potential (PET-OMat) chose its cut and starting positions, from which r²SCAN+rVV10 relaxed it, with its middle held. A reconstruction may have been missed.", "The remaining notes are on the crystal's structure and ground state.", "The gap in r²SCAN+rVV10 is typically 20 to 30% too narrow, by our tests."], "structure": {"cell": {"a": 4.359, "c": 10.686}, "sites": [["Sr", "1a", 0, 0, 0], ["Sr", "2d", "1/3", "2/3", 0.3406], ["Se", "2d", "1/3", "2/3", 0.8297], ["S", "1b", 0, 0, 0.5]], "relaxed_in": "r²SCAN+rVV10", "starting_structure": "a calculated one from the Open Quantum Materials Database", "slab": {"atoms": 72, "thickness_A": 21.4, "surface_cell": {"a": 8.72, "b": 11.54, "gamma": 79.1}}}, "values": {"surface_energy_J_per_m2": 0.8, "ionisation_energy_eV": 4.39, "electron_affinity_eV": 1.78, "ionisation_energy_hse06_eV": 4.67, "electron_affinity_hse06_eV": 1.56, "gap_at_face_eV": 2.41, "filled_surface_states_above_valence_top_eV": 0.2, "tensile_surface_stress_averaged_over_directions_N_per_m": 0.2, "outer_atoms_move_out_from_slab_middle_A": {"Sr": -0.08}}, "ground_state": {"method": "r²SCAN+rVV10", "program": "dft", "energy_above_hull_meV_per_atom": 5, "magnetic_order": "none"}, "notes_on_the_results": {"notes": ["Another cut of this face gives 0.81 J/m²."]}, "run_times": {"this_property": ["The learned potential PET-OMat, first guess at the structure, which DFT may not use (6 atoms): 9 s on 4 vCPUs (AMD EPYC).", "The learned potential PET-OMat, screening and relaxations of candidate slabs, 3 runs (at most 128 atoms): from 34 s (1 face) to 96 s (14 faces) on 16 vCPUs (Intel Xeon), summing to 2.8 min.", "r²SCAN+rVV10 relaxation in a fixed cell, 10 runs (cell with vacuum): from 21 s (24 atoms, 8 k-points, 6 steps) to 60 s (72 atoms, 4 k-points, 4 steps) on 16 vCPUs (AMD EPYC), summing to 6.2 min.", "r²SCAN+rVV10 single point, 12 runs (cell with vacuum): from 12 s (24 atoms, 10 k-points) to 51 s (72 atoms, 6 k-points) on 16 vCPUs (AMD EPYC), summing to 4.9 min.", "r²SCAN+rVV10 single point, 6 runs: from 9 s (6 atoms, 80 k-points) to 22 s (24 atoms, 6 k-points, cell with vacuum) on 4 vCPUs (AMD EPYC), summing to 94 s.", "r²SCAN+rVV10 single point with band energies, 5 runs (cell with vacuum): from 37 s (36 atoms, 10 k-points, bands at 21 k-points) to 90 s (72 atoms, 6 k-points, bands at 17 k-points) on 16 vCPUs (AMD EPYC), summing to 5.0 min.", "r²SCAN+rVV10 single point with band energies, 2 runs (6 atoms, bands at 1 k-point): 5 s (50 k-points) and 6 s (81 k-points) on 4 vCPUs (AMD EPYC).", "HSE06 single point with band energies (6 atoms, 81 k-points, bands at 1 k-point): 8 s on 16 vCPUs (AMD EPYC).", "HSE06 single point, 5 runs (cell with vacuum): from 29 s (30 atoms, 3 k-points) to 2.1 min (48 atoms, 4 k-points) on 16 vCPUs, summing to 6.6 min.", "Together these used 7.0 vCPU-hours.", "These runs were for 5 cuts of its faces together."]}}